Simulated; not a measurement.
{"material": "amorphous SiO₂/largely crystalline HfO₂ with an oxide layer of 75% P and 25% Ta", "family": "dipole layers between amorphous silica and largely crystalline hafnia", "design": {"dopant": "Ta", "codopant": "P", "share": 75}, "added_cations_1e14_per_cm2": {"P": 5.44, "Ta": 1.81}, "method": "Learned potentials made this structure. NEP89 quenched the two films, and PET-MAD relaxed them, and then, with every mass set to 25 u, melted the middle of the stack at 5000 K, held it at 3200 K for 4.5 ps, cooled it to 1400 K in 9 ps and then to 100 K, and relaxed it. r²SCAN at 500 eV (PAW, Γ point, dipole correction) then relaxed it for up to 12 steps, towards 0.12 eV/Å. Atoms tagged 0 stayed where the potentials put them, and those tagged 2 moved as one body. The undoped stacks' and crystalline oxides' values were calculated beforehand in the DFT code, with the same PAW files. A threshold shift is the vacuum step of a blank, which is the same stack with a layer of HfO₂, less this stack's. In trials with P alone, no chain of bonds joined the silica to the hafnia in 3 of 16 cells. The shift of such a cell is that of two separate faces with the oxide between them, and not of a bonded gate stack.", "check_against_measurements": "This method missed its check: for six elements, differences between mean shifts were 0.32 V off, where 0.25 was allowed and predicting no change gives 0.44. That supports a large change's direction, and not its size. The other quantities are unchecked.", "limits": "There is no silicon channel, gate metal or fixed charge, and the layer was put at the interface by hand. The potentials have no explicit long-range electrostatics. PET-MAD's energies favour large dipoles more than r²SCAN's do, so it probably exaggerates differences between layers. The slab's free faces can set its gap. The melt's height is fixed by an assumed volume for each oxide, which the added thickness mostly repeats.", "note": "This is one small glass. Its step scatters from glass to glass by 0.6 to 1.2 V, depending on the layer, so only the mean of many is a prediction. A state's shares are as the DFT code divides it among the atoms, and another division would give other shares.", "zero_of_the_shifts": "The blank only adds HfO₂ to HfO₂, which should shift nothing, yet its vacuum step lies 0.26 ± 0.05 V from that of the stack with no layer, for an unknown cause. So the zero of these shifts is unsure by about that much, and those from the blank were mostly more negative than the measured ones.", "r2SCAN": {"vacuum_step_hafnia_less_silica_eV": -1.31, "slab_gap_eV": 4.149, "highest_filled_state_shares": {"O": 0.95, "Si": 0.01, "Hf": 0.01, "P": 0.03, "Ta": 0.0}, "lowest_empty_state_shares": {"O": 0.4, "Si": 0.0, "Hf": 0.57, "P": 0.0, "Ta": 0.03}, "threshold_shift_V": -0.21, "largest_force_left_eV_per_angstrom": 0.056, "dopants": {"P": {"effective_coordination_number": 3.93, "oxygen_bond_angstrom": 1.537, "share_of_its_oxygens_on_Si": 0.22, "share_of_its_oxygens_on_Hf": 0.48}, "Ta": {"effective_coordination_number": 5.29, "oxygen_bond_angstrom": 1.961, "share_of_its_oxygens_on_Si": 0.08, "share_of_its_oxygens_on_Hf": 0.5}}, "Si_O_Si_bridges": 45, "oxygens_on_one_Si": 6, "O_O_bonds": 0}, "structure_from_the_learned_potentials": {"cell_angstrom": [10.5, 10.5, 30.0], "elements": "O Si O Si O O O Si O O Si Si O O Si Si O Si O Si O O O O O O Si O O Si Si O Si O O O O O O O O O Si O Si Si Si Si O O O O O O O O Si Si O O O O Si Si O O Si O O O O Si O O Hf O Hf O O O O O O O Hf Hf O Hf O O O O O O O O O O O Hf O Hf O O O Hf Hf O Hf O Hf O O O O Hf O O O O O Hf Hf Hf O Hf O Hf O O O O O Hf Hf O Hf Hf Hf O Hf O Hf O O O O O P O O P O O O O P O O O O O O P Ta P O Ta O O P O", "tags": "1001101011100111000101100011100111001000000110010111100010001011001111101211211111111112221221112222222121112221222121212221111122212112222111221111111111111111111111111111", "positions_angstrom": [[6.65, 1.787, 12.138], [8.084, 5.656, 6.572], [2.458, 1.23, 7.768], [1.225, 1.218, 12.039], [4.112, 6.23, 9.917], [4.621, 7.228, 5.477], [2.5, 3.208, 9.776], [8.967, 0.831, 7.156], [3.922, 7.584, 12.128], [6.022, 8.147, 10.624], [2.901, 3.52, 11.31], [7.81, 8.662, 6.774], [7.625, 8.585, 8.407], [8.262, 6.455, 10.755], [3.134, 6.507, 11.203], [6.64, 9.222, 9.543], [8.011, 5.58, 8.201], [2.859, 3.557, 5.739], [8.404, 7.239, 6.245], [9.568, 9.971, 12.441], [5.014, 1.647, 7.215], [10.28, 8.876, 13.397], [0.476, 0.383, 15.259], [6.356, 9.006, 6.142], [0.539, 3.223, 7.937], [4.599, 8.04, 7.941], [5.964, 2.87, 11.134], [9.268, 4.388, 10.356], [8.027, 10.101, 12.92], [5.016, 5.669, 5.891], [3.93, 6.607, 8.367], [7.347, 10.352, 10.483], [1.234, 7.396, 9.179], [2.842, 5.05, 11.805], [9.648, 1.973, 6.208], [4.716, 5.544, 7.469], [1.211, 0.716, 10.469], [10.43, 6.488, 8.925], [6.643, 5.344, 5.807], [5.637, 10.237, 8.73], [2.336, 6.854, 8.125], [2.965, 3.714, 7.351], [6.07, 1.26, 8.362], [6.797, 4.242, 11.408], [5.339, 8.339, 12.109], [10.417, 3.417, 6.418], [4.815, 8.59, 6.411], [1.902, 10.444, 14.642], [9.85, 0.458, 8.451], [9.786, 9.555, 10.877], [10.209, 0.966, 12.566], [1.782, 2.717, 12.157], [1.772, 7.183, 10.682], [3.967, 4.629, 5.144], [7.546, 1.38, 7.715], [0.984, 8.976, 9.016], [6.846, 0.209, 11.988], [3.644, 0.997, 6.626], [3.87, 9.921, 6.196], [9.304, 4.615, 6.187], [4.419, 3.024, 11.569], [1.226, 3.705, 5.436], [9.056, 5.784, 9.447], [8.241, 4.981, 11.526], [8.76, 9.914, 6.369], [3.258, 1.998, 5.38], [0.172, 10.215, 9.662], [5.429, 9.956, 12.294], [6.003, 2.314, 9.608], [8.771, 5.073, 13.072], [2.143, 0.383, 13.102], [2.073, 2.758, 8.303], [2.097, 6.46, 16.542], [3.224, 9.109, 23.034], [6.979, 2.817, 16.486], [8.443, 7.064, 21.186], [1.471, 7.995, 23.319], [9.796, 4.58, 20.246], [1.432, 7.792, 21.174], [4.846, 2.656, 21.113], [7.244, 8.38, 18.85], [7.259, 5.301, 19.282], [0.936, 10.106, 17.803], [8.546, 1.603, 16.48], [3.142, 3.828, 20.495], [3.242, 6.733, 20.615], [1.831, 5.294, 20.995], [10.222, 0.082, 24.422], [8.471, 4.18, 24.848], [4.97, 4.179, 24.856], [3.341, 5.375, 18.983], [8.473, 1.374, 24.797], [1.474, 9.434, 24.846], [5.15, 7.843, 20.932], [5.698, 4.598, 16.743], [4.74, 5.293, 21.039], [10.221, 9.109, 23.033], [8.47, 9.431, 24.848], [4.971, 6.622, 24.799], [3.223, 5.329, 24.424], [10.219, 1.332, 22.838], [3.224, 0.078, 24.425], [1.469, 6.623, 24.791], [8.402, 2.337, 21.034], [1.468, 1.375, 24.795], [0.01, 1.614, 20.721], [8.561, 3.59, 19.104], [7.673, 5.953, 15.204], [6.722, 0.08, 24.425], [3.224, 3.86, 23.034], [8.47, 2.744, 23.322], [3.207, 8.391, 19.28], [6.718, 3.86, 23.035], [3.223, 1.332, 22.842], [4.972, 9.43, 24.852], [3.937, 5.681, 17.077], [6.716, 6.583, 22.843], [4.503, 6.982, 15.397], [6.719, 9.111, 23.032], [1.529, 2.708, 21.245], [10.221, 6.582, 22.838], [8.47, 7.995, 23.322], [6.72, 5.328, 24.426], [10.35, 6.372, 20.712], [5.312, 6.909, 18.107], [5.178, 8.868, 18.985], [5.527, 1.329, 15.907], [1.237, 8.993, 19.369], [1.474, 4.181, 24.848], [3.223, 6.583, 22.841], [4.975, 1.373, 24.801], [3.183, 0.492, 15.547], [8.473, 6.62, 24.792], [7.056, 6.093, 17.236], [6.529, 6.331, 20.794], [10.223, 3.858, 23.033], [4.972, 7.992, 23.323], [1.473, 2.744, 23.321], [10.223, 5.329, 24.421], [8.247, 4.282, 17.27], [6.428, 1.634, 20.564], [5.761, 10.429, 20.03], [4.971, 2.742, 23.325], [6.72, 1.334, 22.841], [1.163, 6.731, 13.431], [4.618, 9.999, 17.372], [8.857, 9.735, 17.401], [6.043, 7.787, 13.535], [8.684, 8.559, 18.338], [0.715, 4.449, 17.692], [6.678, 7.997, 16.07], [0.742, 7.898, 14.194], [1.961, 8.819, 14.638], [6.85, 2.436, 18.732], [1.099, 2.221, 16.784], [2.958, 3.894, 16.639], [8.592, 4.882, 14.643], [9.877, 1.898, 18.796], [8.929, 7.167, 17.6], [7.853, 3.528, 14.769], [10.493, 7.641, 15.539], [9.954, 5.023, 15.344], [0.672, 6.917, 18.743], [4.622, 0.119, 15.991], [10.199, 0.826, 16.977], [5.593, 7.964, 15.036], [0.959, 10.481, 20.594], [0.352, 6.242, 16.907], [9.627, 8.71, 19.531], [2.374, 2.868, 18.832], [1.813, 3.36, 17.49], [5.024, 9.488, 14.962]]}, "structure_after_r2SCAN": {"cell_angstrom": [10.5, 10.5, 30.0], "elements": "O Si O Si O O O Si O O Si Si O O Si Si O Si O Si O O O O O O Si O O Si Si O Si O O O O O O O O O Si O Si Si Si Si O O O O O O O O Si Si O O O O Si Si O O Si O O O O Si O O Hf O Hf O O O O O O O Hf Hf O Hf O O O O O O O O O O O Hf O Hf O O O Hf Hf O Hf O Hf O O O O Hf O O O O O Hf Hf Hf O Hf O Hf O O O O O Hf Hf O Hf Hf Hf O Hf O Hf O O O O O P O O P O O O O P O O O O O O P Ta P O Ta O O P O", "tags": "1001101011100111000101100011100111001000000110010111100010001011001111101211211111111112221221112222222121112221222121212221111122212112222111221111111111111111111111111111", "positions_angstrom": [[6.616, 1.683, 12.155], [8.084, 5.656, 6.572], [2.458, 1.23, 7.768], [1.266, 1.131, 11.991], [4.108, 6.191, 9.903], [4.621, 7.228, 5.477], [2.501, 3.176, 9.782], [8.967, 0.831, 7.156], [3.959, 7.51, 12.116], [6.026, 8.074, 10.524], [2.909, 3.455, 11.32], [7.81, 8.662, 6.774], [7.625, 8.585, 8.407], [8.298, 6.343, 10.76], [3.133, 6.453, 11.195], [6.632, 9.21, 9.518], [8.011, 5.58, 8.201], [2.859, 3.557, 5.739], [8.404, 7.239, 6.245], [9.601, 9.865, 12.411], [5.014, 1.647, 7.215], [10.264, 8.63, 13.23], [0.564, -0.036, 14.987], [6.356, 9.006, 6.142], [0.539, 3.223, 7.937], [4.599, 8.04, 7.941], [5.957, 2.781, 11.154], [9.265, 4.278, 10.195], [8.073, 10.032, 12.922], [5.016, 5.669, 5.891], [3.93, 6.607, 8.367], [7.347, 10.298, 10.49], [1.237, 7.398, 9.176], [2.876, 4.987, 11.787], [9.648, 1.973, 6.208], [4.716, 5.544, 7.469], [1.197, 0.722, 10.408], [10.43, 6.488, 8.925], [6.643, 5.344, 5.807], [5.637, 10.237, 8.73], [2.336, 6.854, 8.125], [2.965, 3.714, 7.351], [6.07, 1.26, 8.362], [6.818, 4.137, 11.393], [5.404, 8.201, 12.025], [10.417, 3.417, 6.418], [4.815, 8.59, 6.411], [2.011, 10.107, 14.382], [9.85, 0.458, 8.451], [9.77, 9.53, 10.828], [10.281, 0.84, 12.577], [1.811, 2.629, 12.177], [1.799, 7.173, 10.665], [3.967, 4.629, 5.144], [7.546, 1.38, 7.715], [0.984, 8.976, 9.016], [6.871, 0.114, 12.006], [3.644, 0.997, 6.626], [3.87, 9.921, 6.196], [9.304, 4.615, 6.187], [4.418, 2.942, 11.588], [1.226, 3.705, 5.436], [9.077, 5.744, 9.415], [8.285, 4.821, 11.414], [8.76, 9.914, 6.369], [3.258, 1.998, 5.38], [0.161, 10.208, 9.637], [5.489, 9.804, 12.306], [5.997, 2.28, 9.618], [8.968, 4.759, 12.88], [2.248, 0.192, 12.896], [2.073, 2.758, 8.303], [2.302, 5.992, 16.099], [3.381, 8.656, 22.645], [7.115, 2.358, 16.167], [8.602, 6.584, 20.843], [1.629, 7.542, 22.931], [9.985, 4.176, 19.835], [1.608, 7.352, 20.796], [5.002, 2.191, 20.715], [7.41, 7.73, 18.639], [7.401, 4.807, 18.96], [1.02, 9.588, 17.428], [8.634, 1.075, 16.12], [3.304, 3.365, 20.11], [3.405, 6.266, 20.23], [2.002, 4.843, 20.622], [10.38, -0.371, 24.034], [8.628, 3.727, 24.46], [5.127, 3.726, 24.467], [3.492, 4.882, 18.601], [8.631, 0.921, 24.409], [1.632, 8.981, 24.457], [5.281, 7.433, 20.583], [5.865, 4.13, 16.427], [4.911, 4.868, 20.648], [10.379, 8.656, 22.644], [8.628, 8.978, 24.46], [5.129, 6.169, 24.41], [3.381, 4.876, 24.036], [10.376, 0.879, 22.449], [3.381, -0.374, 24.036], [1.626, 6.17, 24.402], [8.559, 1.909, 20.658], [1.625, 0.922, 24.406], [0.177, 1.163, 20.361], [8.72, 3.161, 18.771], [7.814, 5.556, 14.971], [6.88, -0.373, 24.036], [3.382, 3.407, 22.645], [8.628, 2.291, 22.934], [3.388, 7.956, 18.912], [6.875, 3.408, 22.646], [3.381, 0.88, 22.454], [5.13, 8.977, 24.463], [4.102, 5.178, 16.713], [6.874, 6.13, 22.454], [4.76, 6.48, 15.085], [6.877, 8.658, 22.644], [1.686, 2.257, 20.855], [10.379, 6.129, 22.449], [8.628, 7.542, 22.933], [6.878, 4.876, 24.038], [10.514, 5.965, 20.333], [5.434, 6.44, 17.799], [5.353, 8.415, 18.644], [5.647, 0.895, 15.566], [1.441, 8.554, 19.005], [1.632, 3.728, 24.459], [3.38, 6.13, 22.452], [5.133, 0.92, 24.412], [3.279, 0.102, 15.323], [8.631, 6.168, 24.404], [7.209, 5.64, 16.972], [6.689, 5.941, 20.406], [10.38, 3.405, 22.644], [5.129, 7.54, 22.935], [1.631, 2.291, 22.932], [10.38, 4.876, 24.033], [8.408, 3.81, 16.944], [6.601, 1.186, 20.187], [6.067, 9.943, 19.657], [5.128, 2.289, 22.936], [6.878, 0.882, 22.452], [1.084, 6.448, 13.13], [4.738, 9.673, 17.15], [8.917, 9.276, 17.26], [6.238, 7.511, 13.309], [8.843, 8.028, 18.107], [0.922, 4.017, 17.347], [6.826, 7.646, 15.867], [0.764, 7.619, 13.931], [2.054, 8.486, 14.267], [7.006, 1.977, 18.351], [1.202, 1.77, 16.449], [3.116, 3.397, 16.252], [8.752, 4.496, 14.412], [10.023, 1.444, 18.439], [9.111, 6.676, 17.322], [8.042, 3.133, 14.484], [10.636, 7.325, 15.322], [10.115, 4.643, 15.103], [0.936, 6.482, 18.37], [4.718, -0.282, 15.742], [10.286, 0.376, 16.702], [5.768, 7.567, 14.81], [1.133, 10.047, 20.212], [0.572, 5.82, 16.566], [9.832, 8.131, 19.276], [2.554, 2.378, 18.452], [1.971, 2.891, 17.125], [5.043, 9.016, 14.78]]}, "run_times": ["melt and quench of 2 cells with the learned potential PET-MAD, 64 runs (172 atoms): 2,113 to 5,304 s each on 4 vCPUs (AMD EPYC, Intel Xeon).", "r²SCAN relaxation, 128 runs (172 atoms): 117 to 1,075 s each on 16 vCPUs (AMD EPYC, Intel Xeon).", "HSE06 single point, 4 runs (172 atoms): 440 to 732 s each on 16 vCPUs (AMD EPYC, Intel Xeon)."]}